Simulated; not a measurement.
{"formula": "YCu2F6", "space_group": "C2/m", "property": "Bader charges", "method": {"name": "r²SCAN+U (U = 3 eV on Cu), with Bader's analysis of the density", "program": "our DFT code", "known_error": "In our tests on over 100 crystals, our DFT code's and VASP's mean charges of an element differed by 0.01 e in the median, and by about 0.3 e at most, in perchlorates, where our DFT code's match a calculation with all the electrons."}, "notes": ["A Bader charge is not an oxidation state: in a salt it's usually smaller, and in an alloy it also counts how the atoms share the space.", "Our own script averages the atoms' charges, and gives any maximum of the density on a bond between two like atoms of a non-metal or metalloid to those atoms.", "Electrons between the atoms, as in an electride, count as an atom's unless the density has a maximum there.", "The remaining notes are on the crystal's structure and ground state.", "r²SCAN+U can choose the wrong magnetic order, or give one to a crystal that really has none."], "caution": "The crystal's structure or ground state is in some doubt; see the notes after the results.", "structure": {"cell": {"a": 10.842, "b": 3.926, "c": 7.121, "beta": 126.38}, "sites": [["Y", "2a", 0, 0, 0], ["Cu", "4i", 0.1795, 0, 0.6287], ["F", "4i", -0.0066, 0, 0.3025], ["F", "4i", 0.2542, 0, 0.3378], ["F", "4i", 0.3711, 0, 0.9536]], "relaxed_in": "r²SCAN+U (U = 3 eV on Cu)", "starting_structure": "a calculated one from the Alexandria database"}, "values": {"mean_charges_e": {"Y": 2.42, "Cu": 1.13, "F": -0.78}, "mean_basin_volumes_Å3": {"Y": 12.1, "Cu": 11.4, "F": 14.5}}, "ground_state": {"method": "r²SCAN+U", "program": "our DFT code", "energy_above_hull_meV_per_atom": 127, "magnetic_order": "ferromagnetic", "kind_of_order_is_decided_in_this_method": false}, "notes_on_the_results": {"notes": ["The remaining notes are on the crystal's structure and ground state.", "The lowest calculated mixture of competing phases rests on the fitted energy of Cu, with which that metal's compounds are usually off by 0.1 eV for each of its atoms, and seldom by over 0.3. Alloys and other metal-rich compounds of Cu are left out in r²SCAN+U, and one of them might lower the mixture.", "The magnetic order is undecided, since the lowest states are too close to rank with confidence.", "The crystal comes out as a metal with its U, which suits insulators: a U favours moments, and an order of charges or orbitals that would open a gap can be missed."]}, "run_times": {"this_property": ["Our DFT code, r²SCAN+U single point with Bader charges (9 atoms, 1,152 k-points, spin-polarised): 51 s on 16 vCPUs (AMD EPYC)."]}}